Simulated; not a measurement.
{"formula": "SnSb", "space_group": "Fm-3m", "property": "surface energy and work function", "of": {"face": "(1 1 1)", "terminations": ["Sb, with Sn at 1.76 Å beneath it as cut", "Sn, with Sb at 1.76 Å beneath it as cut"]}, "method": {"name": "r²SCAN+rVV10 on a slab", "program": "dft", "known_error": "In our r²SCAN tests, work functions were 0.2 eV too low on average and up to 0.7 (37 faces of 16 crystals), and five elements' mean surface energies within 21% of measurement; compounds' are untested."}, "notes": ["The surface stress is rough: in our test on one face of a metal, it went from 0.8 to 1.9 N/m with the mesh and the thickness.", "The cut breaks 18.6 Sn–Sb (3.05 Å) bonds per nm², for the two new faces together.", "The slab's two sides differ, so its energy and stress are their means, and any pair of numbers is in the order of the terminations.", "The slab is bare and stoichiometric. A learned potential (PET-OMat) chose its cut and starting positions, from which r²SCAN+rVV10 relaxed it, with its middle held. A reconstruction may have been missed, and no other thickness was tried.", "The values leave out spin–orbit coupling.", "The remaining notes are on the crystal's structure and ground state.", "A real form can lie above another if it is made at high pressure or temperature. DFT can also misrank two forms, as r²SCAN puts rutile above anatase, and hcp Co above bcc."], "caution": "Some of these results are doubtful; see the notes after them.", "values": {"mean_surface_energy_J_per_m2": 0.7, "work_function_eV": [5.08, 4.52], "mean_tensile_surface_stress_averaged_over_directions_N_per_m": 1.4, "outer_atoms_move_out_from_slab_middle_A": [{"Sb": 0.02}, {"Sn": 0.08}]}, "structure": {"cell": {"a": 6.104}, "sites": [["Sn", "4a", 0, 0, 0], ["Sb", "4b", 0.5, 0.5, 0.5]], "relaxed_in": "r²SCAN+rVV10", "starting_structure": "a calculated one from the Materials Project", "slab": {"atoms": 8, "thickness_A": 14.1, "surface_cell": {"a": 4.32, "b": 4.32, "gamma": 120.0}}}, "ground_state": {"method": "r²SCAN+rVV10", "program": "dft", "energy_above_hull_meV_per_atom": 6, "magnetic_order": "none"}, "notes_on_the_results": {"notes": ["The final run, on a finer mesh than the relaxation's, leaves forces of up to 0.12 eV/Å, so the moves are rough.", "Another cut of this face gives 0.72 J/m².", "The remaining notes are on the crystal's structure and ground state.", "The crystal lies 6 meV per atom above another structure of this formula, one built by analogy with a form of GeAs, in space group C2/m."]}, "run_times": {"this_property": ["The learned potential PET-OMat, first guess at the structure, which DFT may not use (2 atoms): 7 s on 4 vCPUs (AMD EPYC).", "The learned potential PET-OMat, screening and relaxations of candidate slabs, 3 runs (at most 112 atoms): from 21 s (1 face) to 52 s (8 faces) on 16 vCPUs, summing to 1.7 min.", "r²SCAN+rVV10 relaxation in a fixed cell, 5 runs (cell with vacuum): from 8 s (10 atoms, 81 k-points, 5 steps) to 57 s (28 atoms, 30 k-points, 7 steps) on 16 vCPUs (AMD EPYC), summing to 1.9 min.", "r²SCAN+rVV10 single point, 7 runs: from 17 s (2 atoms, 3,211 k-points) to 56 s (4 atoms, 1,976 k-points) on 4 vCPUs (AMD EPYC), summing to 3.6 min.", "r²SCAN+rVV10 single point, 3 runs (cell with vacuum): from 14 s (14 atoms, 117 k-points) to 36 s (28 atoms, 63 k-points) on 16 vCPUs (AMD EPYC), summing to 71 s.", "Together these used 92 vCPU-minutes.", "These runs were for 5 cuts of its faces together."]}}